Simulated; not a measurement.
{"formula": "Sc6Pd5Au", "space_group": "Cmmm", "property": "electric field gradients and quadrupole couplings", "method": {"name": "r²SCAN", "program": "dft", "known_error": "In our tests on 74 crystals, 83 quadrupole couplings of various elements lay typically 10% from the measured ones, and within 25% four times in five, though small ones can be far off."}, "notes": ["Spin–orbit coupling is left out, which can move the gradients at and beside Au. In our tests it moved some heavy elements' by next to nothing, and Bi's in Bi₂Se₃ by over half."], "caution": "Some of these results are doubtful; see the notes after them.", "values": {"sites": null}, "structure": {"cell": {"a": 4.68, "b": 14.043, "c": 6.623}, "sites": [["Sc", "4k", 0, 0, 0.2468], ["Sc", "8n", 0, 0.3319, 0.2483], ["Pd", "2b", 0.5, 0, 0], ["Pd", "4i", 0, 0.1654, 0], ["Pd", "4j", 0, 0.1697, 0.5], ["Au", "2c", 0.5, 0, 0.5]], "relaxed_in": "r²SCAN", "starting_structure": "a calculated one from the Alexandria database"}, "ground_state": {"method": "r²SCAN", "program": "dft", "energy_above_hull_meV_per_atom": 4, "magnetic_order": "none"}, "notes_on_the_results": {"notes": ["The gradients are for atoms at rest. Vzz is the tensor's principal value of largest size, in 10²¹ V/m², and η its asymmetry. C_Q is the size of eQVzz/h, for ¹⁹⁷Au, which has spin 3/2 and Q = +547 mb (Stone, IAEA, INDC(NDS)-0833, 2021). A site's number counts its element's sites in the structure's order. None is given as a value, since a gradient at Au didn't settle.", "The gradient at Au didn't settle, since its Vzz of about −1.50 changes by 1.04 on a coarser mesh of k-points.", "Vzz at other sites: Sc1 −0.17 (with η = 0.90, so of unsure sign), Sc2 −0.27, Pd1 −0.46, Pd2 +0.29, Pd3 −0.11. Vzz at Sc and Pd is unsure, since it changes much with the k-points.", "At another element's site that isn't called unsure, a coarser mesh of k-points may change the gradient by up to a quarter, or by 0.04 × 10²¹ V/m² where it is small."]}, "run_times": {"this_property": ["r²SCAN single point with electric field gradients, 2 runs (12 atoms, 800 eV cutoff): 60 s (432 k-points) and 81 s (900 k-points) on 16 vCPUs (Intel Xeon)."]}}